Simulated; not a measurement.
{"formula": "Mg6MnSe8", "space_group": "Fm-3m", "property": "magnetic ordering temperature, exchange couplings and magnons", "method": {"name": "r²SCAN fit to collinear orders' energies, with a classical Monte Carlo", "program": "The DFT code and UppASD 6.0.2", "known_error": "On insulators in our tests, it came within a quarter of the measured ordering temperature for 8 of 17, and was mostly too high."}, "notes": ["The couplings are from the energies of collinear orders, with the relaxed crystal held. 4 runs were made, in cells of up to 30 atoms. The k-meshes have 32 to 36 points.", "The Curie–Weiss temperature is much rougher than an ordering temperature, and can have the wrong sign where couplings compete.", "With the same couplings, quantum spins S would have mean-field and Curie–Weiss temperatures (S + 1)/S times as large as these classical ones.", "For Cr, Mn, Fe and Ni, r²SCAN's couplings are about 1.2 to 2.2 times too strong (judging by Alaei et al., arXiv:2504.15764). Classical spins order too low, which partly hides that in the temperature.", "The remaining notes are on the crystal's structure and ground state.", "r²SCAN can choose the wrong magnetic order, or give one to a crystal that really has none."], "caution": "Some of these results are doubtful; see the notes after them.", "values": {"neel_temperature_K": null}, "structure": {"cell": {"a": 10.858}, "sites": [["Mg", "24d", 0, 0.25, 0.25], ["Mn", "4a", 0, 0, 0], ["Se", "8c", 0.25, 0.25, 0.25], ["Se", "24e", 0.2344, 0, 0]], "relaxed_in": "r²SCAN", "starting_structure": "a calculated one from the Alexandria database"}, "ground_state": {"method": "r²SCAN", "program": "dft", "energy_above_hull_meV_per_atom": 29, "magnetic_order": "antiferromagnetic"}, "notes_on_the_results": {"notes": ["The fit is too poor for any of the figures below to be given as a value. Such a misfit comes from couplings of more than two spins, from orbitals that are filled differently in different orders, or from longer couplings than could be fitted.", "They are fitted to E = −Σ J e·e over pairs of unit vectors, so a positive J favours parallel spins. There is 1 coupling, out to 7.7 Å, which takes in those of longer bonds. The fit misses the energies by 0.70 meV per spin, where those energies span 8.2 meV per spin. The spins are Mn 3.0 μB, by the orders' net moments.", "The chief couplings in meV, each with the first atom's number of such neighbours and how their spins lie: Mn–Mn −1.02 (12 at 7.68 Å, 67% opposed).", "All of one atom's couplings add up to: Mn +4.06 meV. In such a sum each counts as positive where it favours this order. In the model, parallel spins lie 8.1 meV per spin above this order, with the structure held.", "In the model this order is stable against every small turn, so no spiral, canting or other order lies lower.", "In a classical Monte Carlo (UppASD) it orders at 5.2 K, against 16 K in mean field. In two directions or three the order has next to no stiffness against a slow twist, since its couplings are weak there, or cancel. The Monte Carlo's figure then rests on what little holds the order together, and on the shape of the sample that was simulated, so it isn't given as a value. Whether and where the real crystal orders would also depend on quantum fluctuations and on the anisotropy, which is left out. The Curie–Weiss temperature is −47 K for these classical spins.", "Magnons, by UppASD's linear spin-wave theory without anisotropy: their band is 5.4 meV wide, and long waves travel at 4.5 km/s in the fastest direction. The long waves' speed in the slowest direction couldn't be settled.", "The remaining notes are on the crystal's structure and ground state.", "Without a U, the gap in r²SCAN of a compound with moments on an open d shell can be several times too narrow."]}, "run_times": {"this_property": ["r²SCAN single point, 4 runs (30 atoms, spin-polarised): from 13 s (32 k-points) to 20 s (36 k-points) on 16 vCPUs (AMD EPYC), summing to 62 s.", "UppASD, classical Heisenberg Monte Carlo temperature scan with the model's ground state and spin waves (2 spins and 12 couplings per cell, supercells of some thousands of spins): 16 s on 16 vCPUs (Intel Xeon).", "Together these used 21 vCPU-minutes."]}}